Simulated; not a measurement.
{"formula": "Eu2O2(SO4)", "space_group": "C2/c", "property": "the elastic constants, and the bulk, shear and Young's moduli, in a hybrid", "method": {"name": "small strains in a hybrid, starting from the crystal as relaxed in PBE0", "program": "dft", "run_in": "PBE0", "as_run": ["The DFT code strained the relaxed crystal in PBE0. Its stresses aren't corrected for its coarse k-mesh, since r²SCAN may not hold this insulator's state."], "in_general": "The crystal is strained slightly along each independent direction, in the hybrid that relaxed it and its own magnetic order. Each cell's atoms are relaxed on a coarse k-mesh, and r²SCAN's change of stress on a fine one corrects for that, except in a magnetic or correlated insulator, or where a strain nearly closes r²SCAN's gap. The moduli are Hill's means at 0 K. The DFT code relaxes the crystal and each strained cell's atoms, and gives the stresses. Our own scripts combine them and fit the constants."}, "notes": ["The DFT code strained the relaxed crystal in PBE0. Its stresses aren't corrected for its coarse k-mesh, since r²SCAN may not hold this insulator's state."], "structure": {"cell": {"a": 13.82, "b": 4.178, "c": 8.11, "beta": 107.45}, "sites": [["Eu", "8f", 0.1697, 0.007, 0.0841], ["S", "4e", 0, 0.445, 0.25], ["O", "8f", 0.0005, 0.2361, 0.3976], ["O", "8f", 0.0918, 0.358, 0.796], ["O", "8f", 0.2465, 0.4835, 0.6234]], "relaxed_in": "PBE0", "starting_structure": "a measured one from the Crystallography Open Database"}, "values": {"bulk_modulus_in_GPa": 121, "shear_modulus_in_GPa": 48, "Young's_modulus_in_GPa": 127}, "notes_on_the_results": {"notes": ["Elastic constants in GPa (atoms relaxed under strains of about 1%, x along a and y in the plane of a and b): C₁₁ = 172, C₁₂ = 99.0, C₁₃ = 87.1, C₂₂ = 195, C₂₃ = 81.0, C₃₃ = 191, C₄₄ = 74.0, C₅₅ = 43.3, C₆₆ = 36.2, C₁₅ = −6.0, C₂₅ = 9.2, C₃₅ = 1.4, C₄₆ = −5.1.", "A polycrystal, by Hill's mean: bulk modulus 121 GPa, shear modulus 48.1 GPa, Young's modulus 127 GPa, Poisson's ratio 0.32."]}, "run_times": {"this_calculation": ["PBE0 relaxation in a fixed cell for the elastic constants, 9 runs (18 atoms, 60 k-points, spin-polarised): from 2.5 min (3 steps) to 13 min (5 steps) on 16 vCPUs, summing to 55 min."]}}